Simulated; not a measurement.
{"series": "IrF4* → IrF3* + F*, on the clean faces of conductors", "what_changes": "the face", "about": "These values are gathered from the members' own records, and the series may have further members that aren't given here. A pair of members is compared in the methods that have both. The methods disagree on it if two put it in opposite orders, each by more than any stated margin, and it's otherwise too close to tell if one is within that margin. Signs are counted likewise. A percentage is null where the mean size is within the margin. Agreement between methods doesn't show that they're right.", "quantities": [{"quantity": "the reaction's energy, in eV", "methods_and_checks": ["Plane-wave PAW DFT. rev-vdW-DF2 made the structures and vibrations, from starts that learned potentials proposed, and r²SCAN+rVV10, optB88-vdW and RPBE are single points on those structures. optB88-vdW is close kin to rev-vdW-DF2, so their agreement shows little, and RPBE has no dispersion, so it binds large fragments too weakly. A star marks what is adsorbed. Each fragment is alone in its cell on a clean face, where a film that grows is crowded and rough. Energies are electronic, with no zero-point energy unless they say so. Against 9 binding energies of H, O and small molecules on Ru, Rh and Ir, derived from measurements, the mean absolute error was 0.33 eV (29% of the mean size) in rev-vdW-DF2, 0.49 (43%) in r²SCAN+rVV10, 0.33 (29%) in optB88-vdW and 0.29 (25%) in RPBE. In rev-vdW-DF2, all of them were too strong. RPBE's error is mostly that of NH₃ and two alkanes, which it binds too weakly or not at all. In rev-vdW-DF2, 7 differences between them of over 0.2 eV (0.61 on average) were 25% off, and 100% had the right sign. So rev-vdW-DF2 missed our pass mark (0.2 eV and 25%, with differences under 50% off and 85% right in sign). Trends between faces are barely tested. No measured case had a halogen, a precursor or a large ligand, or was on Mo or a compound. In all 26 whole reactions that were checked against tabulated enthalpies (of metal halides, carbonyls and RuO₄), all four methods put the way from the gaseous precursor to the film too far uphill, by a mean 1.6 to 1.9 eV a molecule (47% to 57% of the mean size). Their spread doesn't show this error, and how it's shared among the steps is unknown."], "members": [{"member": "Ir(100)", "rev-vdW-DF2": -0.75, "r²SCAN+rVV10": -0.73, "optB88-vdW": -0.62, "RPBE": -0.85}, {"member": "Ir(111)", "rev-vdW-DF2": -0.56, "r²SCAN+rVV10": -0.58, "optB88-vdW": -0.51, "RPBE": -0.63}, {"member": "Ir(211)", "rev-vdW-DF2": -0.87, "r²SCAN+rVV10": -1.01, "optB88-vdW": -0.76, "RPBE": -0.46}, {"member": "IrAl(110)", "rev-vdW-DF2": -0.25, "r²SCAN+rVV10": -0.14, "optB88-vdW": -0.13, "RPBE": -0.53}, {"member": "IrSi(011)", "rev-vdW-DF2": -1.47, "r²SCAN+rVV10": -1.49, "optB88-vdW": -1.32, "RPBE": -1.79}], "agreement": {"margin": 0.05, "all methods but RPBE": {"on_each_member's_sign": {"agree": 5, "disagree": 0}, "on_each_pair's_order": {"agree": 10, "disagree": 0}}, "all methods": {"on_each_member's_sign": {"agree": 5, "disagree": 0}, "on_each_pair's_order": {"agree": 7, "disagree": 3}}, "r²SCAN+rVV10 against rev-vdW-DF2": {"on_each_member's_sign": {"agree": 5, "disagree": 0}, "on_each_pair's_order": {"agree": 10, "disagree": 0}, "mean_difference": -0.01, "mean_absolute_difference_as_percent_of_the_mean_size": 7.9, "mean_absolute_difference_in_changes_between_members_as_percent_of_their_mean_size": 19.6}, "optB88-vdW against rev-vdW-DF2": {"on_each_member's_sign": {"agree": 5, "disagree": 0}, "on_each_pair's_order": {"agree": 10, "disagree": 0}, "mean_difference": 0.112, "mean_absolute_difference_as_percent_of_the_mean_size": 14.4, "mean_absolute_difference_in_changes_between_members_as_percent_of_their_mean_size": 8.0}, "RPBE against rev-vdW-DF2": {"on_each_member's_sign": {"agree": 5, "disagree": 0}, "on_each_pair's_order": {"agree": 7, "disagree": 3}, "mean_difference": -0.072, "mean_absolute_difference_as_percent_of_the_mean_size": 30.3, "mean_absolute_difference_in_changes_between_members_as_percent_of_their_mean_size": 60.7}}}, {"quantity": "the barrier, as the rise from the reactants to the highest of them, the top and the products, in eV", "methods_and_checks": ["Plane-wave PAW DFT. rev-vdW-DF2 made the structures and vibrations, from starts that learned potentials proposed, and r²SCAN+rVV10, optB88-vdW and RPBE are single points on those structures. optB88-vdW is close kin to rev-vdW-DF2, so their agreement shows little, and RPBE has no dispersion, so it binds large fragments too weakly. A star marks what is adsorbed. Each fragment is alone in its cell on a clean face, where a film that grows is crowded and rough. Energies are electronic, with no zero-point energy unless they say so. Against 15 barriers of small molecules on Ru, Rh, Ir and NiAl, derived from measurements (three are those of functionals that match molecular beams, one of them RPBE), the mean absolute error was 0.41 eV (46% of the mean size) in rev-vdW-DF2, 0.50 (55%) in r²SCAN+rVV10, 0.35 (39%) in optB88-vdW and 0.16 (18%) in RPBE. On average rev-vdW-DF2 put the 7 from the gas 0.56 eV (77%) too low, the 5 splittings on the surface 0.29 eV (31%) too low and the 3 recombinations 0.28 eV (22%) too high. In rev-vdW-DF2, 29 differences between them of over 0.2 eV (0.87 on average) were 58% off, and 86% had the right sign. So rev-vdW-DF2 missed our pass mark (0.2 eV and 25%, with differences under 50% off and 85% right in sign). RPBE met it. Trends between faces are barely tested. No measured case had a halogen, a precursor or a large ligand, or was on Mo or a silicide. In all 26 whole reactions that were checked against tabulated enthalpies (of metal halides, carbonyls and RuO₄), all four methods put the way from the gaseous precursor to the film too far uphill, by a mean 1.6 to 1.9 eV a molecule (47% to 57% of the mean size). Their spread doesn't show this error, and how it's shared among the steps is unknown."]}]}